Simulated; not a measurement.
{"series": "added Cl, on bare Al(110)", "what_changes": "the coverage", "about": "These values are gathered from the members' own records, and the series may have further members that aren't given here. A pair of members is compared in the methods that have both. The methods disagree on it if two put it in opposite orders, each by more than any stated margin, and it's otherwise too close to tell if one is within that margin. Signs are counted likewise. A percentage is null where the mean size is within the margin. Agreement between methods doesn't show that they're right.", "quantities": [{"quantity": "the mean energy of 1/2 Cl₂(g) → Cl(surface), in eV", "methods_and_checks": ["r²SCAN+rVV10, on the lowest structures that a search on learned potentials and DFT's relaxations found. A mean or a change counts from the starting surface. RPBE and rev-vdW-DF2 are single points on the r²SCAN+rVV10 structures and lattice, and of those only rev-vdW-DF2 has dispersion. The cell keeps the untreated lattice, so a modified layer can be strained. Energies have no zero-point, thermal or spin–orbit terms, and none is a barrier. Against measurements, r²SCAN+rVV10 overbound atoms on metals by a mean 12% of their bonds (28% for halogens), where RPBE erred by 5%, and its shifts of levels were off by 38%. Both missed our marks."], "members": [{"member": "1.1 per nm², or 1/8 for each (1×1) cell of the unreconstructed face", "note": "The added atoms lie on the surface, and break none of its back bonds.", "r²SCAN+rVV10": -2.57, "RPBE": -2.17, "rev-vdW-DF2": -2.37}, {"member": "2.2 per nm², or 1/4 for each (1×1) cell of the unreconstructed face", "note": "The added atoms lie on the surface, and break none of its back bonds.", "r²SCAN+rVV10": -2.55, "RPBE": -2.15, "rev-vdW-DF2": -2.35}, {"member": "4.4 per nm², or 1/2 for each (1×1) cell of the unreconstructed face", "note": "The added atoms lie on the surface, and break none of its back bonds.", "r²SCAN+rVV10": -2.51, "RPBE": -2.06, "rev-vdW-DF2": -2.31}, {"member": "6.7 per nm², or 3/4 for each (1×1) cell of the unreconstructed face", "note": "The added atoms lie on the surface, and break none of its back bonds.", "r²SCAN+rVV10": -2.49, "RPBE": -2.01, "rev-vdW-DF2": -2.29}, {"member": "8.9 per nm², or 1 for each (1×1) cell of the unreconstructed face", "note": "Back bonds broken in the cell: 13. Added atoms that lie beneath a neighbour: 1. Atoms other than H, N, O, S and halogens that lie over 1.2 Å from the starting places that they best match: 2 Al (up to 4.5 Å; 2 lifted by over 1.5 Å, and at most 3.0). New bonds among the surface's own atoms: 1 Al–Al.", "r²SCAN+rVV10": -2.47, "RPBE": -2.01, "rev-vdW-DF2": -2.3}, {"member": "13.3 per nm², or 3/2 for each (1×1) cell of the unreconstructed face", "note": "Back bonds broken in the cell: 20. Added atoms that lie beneath a neighbour: 4. Atoms other than H, N, O, S and halogens that lie over 1.2 Å from the starting places that they best match: 3 Al (up to 5.6 Å; 3 lifted by over 1.5 Å, and at most 4.2).", "r²SCAN+rVV10": -2.41, "RPBE": -1.98, "rev-vdW-DF2": -2.24}, {"member": "17.8 per nm², or 2 for each (1×1) cell of the unreconstructed face", "note": "Back bonds broken in the cell: 26. Added atoms that lie beneath a neighbour: 7. Atoms other than H, N, O, S and halogens that lie over 1.2 Å from the starting places that they best match: 4 Al (up to 6.5 Å; 4 lifted by over 1.5 Å, and at most 6.1).", "r²SCAN+rVV10": -2.38, "RPBE": -1.95, "rev-vdW-DF2": -2.23}], "agreement": {"margin": 0.03, "all methods": {"on_each_member's_sign": {"agree": 7, "disagree": 0}, "on_each_pair's_order": {"agree": 14, "disagree": 0, "too_close_to_tell": 7}}, "RPBE against r²SCAN+rVV10": {"on_each_member's_sign": {"agree": 7, "disagree": 0}, "on_each_pair's_order": {"agree": 15, "disagree": 0, "too_close_to_tell": 6}, "mean_difference": 0.436, "mean_absolute_difference_as_percent_of_the_mean_size": 17.5, "mean_absolute_difference_in_changes_between_members_as_percent_of_their_mean_size": 42.7}, "rev-vdW-DF2 against r²SCAN+rVV10": {"on_each_member's_sign": {"agree": 7, "disagree": 0}, "on_each_pair's_order": {"agree": 16, "disagree": 0, "too_close_to_tell": 5}, "mean_difference": 0.184, "mean_absolute_difference_as_percent_of_the_mean_size": 7.4, "mean_absolute_difference_in_changes_between_members_as_percent_of_their_mean_size": 27.0}}}, {"quantity": "the change of the work function, in eV", "methods_and_checks": [{"for": ["1.1 per nm², or 1/8 for each (1×1) cell of the unreconstructed face", "2.2 per nm², or 1/4 for each (1×1) cell of the unreconstructed face", "4.4 per nm², or 1/2 for each (1×1) cell of the unreconstructed face", "6.7 per nm², or 3/4 for each (1×1) cell of the unreconstructed face"], "about": "r²SCAN+rVV10, on the lowest structures that a search on learned potentials and DFT's relaxations found. A mean or a change counts from the starting surface. RPBE and rev-vdW-DF2 are single points on the r²SCAN+rVV10 structures and lattice, and of those only rev-vdW-DF2 has dispersion. The cell keeps the untreated lattice, so a modified layer can be strained. Energies have no zero-point, thermal or spin–orbit terms, and none is a barrier. Against measurements, r²SCAN+rVV10 overbound atoms on metals by a mean 12% of their bonds (28% for halogens), where RPBE erred by 5%, and its shifts of levels were off by 38%. Both missed our marks."}, {"for": ["8.9 per nm², or 1 for each (1×1) cell of the unreconstructed face", "13.3 per nm², or 3/2 for each (1×1) cell of the unreconstructed face", "17.8 per nm², or 2 for each (1×1) cell of the unreconstructed face"], "about": "r²SCAN+rVV10, on the lowest structures that a search on learned potentials and DFT's relaxations found. A mean or a change counts from the starting surface. RPBE and rev-vdW-DF2 are single points on the r²SCAN+rVV10 structures and lattice, and of those only rev-vdW-DF2 has dispersion. The cell keeps the untreated lattice, so a modified layer can be strained. Energies have no zero-point, thermal or spin–orbit terms, and none is a barrier. Against measurements, r²SCAN+rVV10 overbound atoms on metals by a mean 12% of their bonds (28% for halogens), where RPBE erred by 5%, and its shifts of levels were off by 38%. Both missed our marks. A rebuilt layer's shift of levels depends on the structure that its search ended in, which all the methods share. In 76 such layers a second search moved it by a mean 22% (0.24 eV) in r²SCAN+rVV10, and by up to 2 eV, with a change of sign. It moved 78 plain overlayers' shifts by a mean 4%, and seven of those by 0.05 to 0.5 eV."}], "members": [{"member": "1.1 per nm², or 1/8 for each (1×1) cell of the unreconstructed face", "r²SCAN+rVV10": 0.51, "RPBE": 0.51, "rev-vdW-DF2": 0.5}, {"member": "2.2 per nm², or 1/4 for each (1×1) cell of the unreconstructed face", "r²SCAN+rVV10": 0.94, "RPBE": 0.93, "rev-vdW-DF2": 0.92}, {"member": "4.4 per nm², or 1/2 for each (1×1) cell of the unreconstructed face", "r²SCAN+rVV10": 0.99, "RPBE": 1.0, "rev-vdW-DF2": 1.0}, {"member": "6.7 per nm², or 3/4 for each (1×1) cell of the unreconstructed face", "r²SCAN+rVV10": 0.97, "RPBE": 0.99, "rev-vdW-DF2": 1.0}, {"member": "8.9 per nm², or 1 for each (1×1) cell of the unreconstructed face", "r²SCAN+rVV10": 1.14, "RPBE": 1.14, "rev-vdW-DF2": 1.13}, {"member": "13.3 per nm², or 3/2 for each (1×1) cell of the unreconstructed face", "r²SCAN+rVV10": 1.44, "RPBE": 1.44, "rev-vdW-DF2": 1.41}, {"member": "17.8 per nm², or 2 for each (1×1) cell of the unreconstructed face", "r²SCAN+rVV10": 1.47, "RPBE": 1.47, "rev-vdW-DF2": 1.46}], "agreement": {"margin": 0.03, "all methods": {"on_each_member's_sign": {"agree": 7, "disagree": 0}, "on_each_pair's_order": {"agree": 18, "disagree": 0, "too_close_to_tell": 3}}, "RPBE against r²SCAN+rVV10": {"on_each_member's_sign": {"agree": 7, "disagree": 0}, "on_each_pair's_order": {"agree": 18, "disagree": 0, "too_close_to_tell": 3}, "mean_difference": 0.00286, "mean_absolute_difference_as_percent_of_the_mean_size": 0.5, "mean_absolute_difference_in_changes_between_members_as_percent_of_their_mean_size": 2.7}, "rev-vdW-DF2 against r²SCAN+rVV10": {"on_each_member's_sign": {"agree": 7, "disagree": 0}, "on_each_pair's_order": {"agree": 18, "disagree": 0, "too_close_to_tell": 3}, "mean_difference": -0.00571, "mean_absolute_difference_as_percent_of_the_mean_size": 1.6, "mean_absolute_difference_in_changes_between_members_as_percent_of_their_mean_size": 5.9}}}, {"quantity": "the energy to take off AlCl(g), in eV", "methods_and_checks": ["r²SCAN+rVV10. Each value is one local removal from the lowest structure that a search found, with ligands from within 5 Å. What stays behind was only relaxed, so a value is an upper bound, and can jump by several eV between members with the atom that was within reach and how well its hole heals. All the methods share those structures, so their agreement doesn't make such a jump a trend in etching. None has been checked against a measurement. RPBE and rev-vdW-DF2 are single points on the r²SCAN+rVV10 structures and lattice, and of those only rev-vdW-DF2 has dispersion. The cell keeps the untreated lattice, so a modified layer can be strained. Energies have no zero-point, thermal or spin–orbit terms, and none is a barrier."], "members": [{"member": "1.1 per nm², or 1/8 for each (1×1) cell of the unreconstructed face", "note": "Bonds cut: 7 Al–Al and 1 Al–Cl. It had none of its 1 ligand, and took 1 from other atoms.", "r²SCAN+rVV10": 2.56, "RPBE": 1.73, "rev-vdW-DF2": 2.03}, {"member": "2.2 per nm², or 1/4 for each (1×1) cell of the unreconstructed face", "note": "Bonds cut: 7 Al–Al and 1 Al–Cl. It had none of its 1 ligand, and took 1 from other atoms.", "r²SCAN+rVV10": 2.59, "RPBE": 1.71, "rev-vdW-DF2": 2.04}, {"member": "4.4 per nm², or 1/2 for each (1×1) cell of the unreconstructed face", "note": "Bonds cut: 7 Al–Al and 1 Al–Cl. It had none of its 1 ligand, and took 1 from other atoms.", "r²SCAN+rVV10": 2.51, "RPBE": 1.62, "rev-vdW-DF2": 2.0}, {"member": "6.7 per nm², or 3/4 for each (1×1) cell of the unreconstructed face", "note": "Bonds cut: 7 Al–Al and 2 Al–Cl. It had 1 of its 1 ligand already. With the rest in its lowest known form it would be 2.44 eV in r²SCAN+rVV10.", "r²SCAN+rVV10": 2.55, "RPBE": 1.49, "rev-vdW-DF2": 1.99}, {"member": "8.9 per nm², or 1 for each (1×1) cell of the unreconstructed face", "note": "Bonds cut: 1 Al–Al and 2 Al–Cl. It had 1 of its 1 ligand already.", "r²SCAN+rVV10": 2.29, "RPBE": 1.32, "rev-vdW-DF2": 1.86}, {"member": "13.3 per nm², or 3/2 for each (1×1) cell of the unreconstructed face", "note": "Bonds cut: 3 Al–Cl. It had 1 of its 1 ligand already.", "r²SCAN+rVV10": 2.74, "RPBE": 2.11, "rev-vdW-DF2": 2.23}, {"member": "17.8 per nm², or 2 for each (1×1) cell of the unreconstructed face", "note": "Bonds cut: 3 Al–Cl. It had 1 of its 1 ligand already.", "r²SCAN+rVV10": 2.59, "RPBE": 1.96, "rev-vdW-DF2": 2.16}], "agreement": {"margin": 0.03, "all methods": {"on_each_member's_sign": {"agree": 7, "disagree": 0}, "on_each_pair's_order": {"agree": 15, "disagree": 1, "too_close_to_tell": 5}}, "RPBE against r²SCAN+rVV10": {"on_each_member's_sign": {"agree": 7, "disagree": 0}, "on_each_pair's_order": {"agree": 16, "disagree": 1, "too_close_to_tell": 4}, "mean_difference": -0.841, "mean_absolute_difference_as_percent_of_the_mean_size": 33.0, "mean_absolute_difference_in_changes_between_members_as_percent_of_their_mean_size": 131.0}, "rev-vdW-DF2 against r²SCAN+rVV10": {"on_each_member's_sign": {"agree": 7, "disagree": 0}, "on_each_pair's_order": {"agree": 15, "disagree": 0, "too_close_to_tell": 6}, "mean_difference": -0.503, "mean_absolute_difference_as_percent_of_the_mean_size": 19.7, "mean_absolute_difference_in_changes_between_members_as_percent_of_their_mean_size": 41.9}}}, {"quantity": "the energy to take off AlCl₃(g), in eV", "methods_and_checks": ["r²SCAN+rVV10. Each value is one local removal from the lowest structure that a search found, with ligands from within 5 Å. What stays behind was only relaxed, so a value is an upper bound, and can jump by several eV between members with the atom that was within reach and how well its hole heals. All the methods share those structures, so their agreement doesn't make such a jump a trend in etching. None has been checked against a measurement. RPBE and rev-vdW-DF2 are single points on the r²SCAN+rVV10 structures and lattice, and of those only rev-vdW-DF2 has dispersion. The cell keeps the untreated lattice, so a modified layer can be strained. Energies have no zero-point, thermal or spin–orbit terms, and none is a barrier."], "members": [{"member": "4.4 per nm², or 1/2 for each (1×1) cell of the unreconstructed face", "note": "Bonds cut: 7 Al–Al and 3 Al–Cl. It had 2 of its 3 ligands, and took 1 from other atoms.", "r²SCAN+rVV10": 1.69, "RPBE": 0.61, "rev-vdW-DF2": 1.42}, {"member": "6.7 per nm², or 3/4 for each (1×1) cell of the unreconstructed face", "note": "Bonds cut: 7 Al–Al and 3 Al–Cl. It had 2 of its 3 ligands, and took 1 from other atoms. With the rest in its lowest known form it would be 1.63 eV in r²SCAN+rVV10.", "r²SCAN+rVV10": 1.73, "RPBE": 0.52, "rev-vdW-DF2": 1.45}, {"member": "8.9 per nm², or 1 for each (1×1) cell of the unreconstructed face", "note": "Bonds cut: 1 Al–Al and 2 Al–Cl. It had 3 of its 3 ligands already.", "r²SCAN+rVV10": 1.44, "RPBE": 0.2, "rev-vdW-DF2": 1.28}, {"member": "13.3 per nm², or 3/2 for each (1×1) cell of the unreconstructed face", "note": "Bonds cut: 3 Al–Cl. It had 3 of its 3 ligands, but by the net change it left 1 of those behind, and took 1 from other atoms.", "r²SCAN+rVV10": 0.91, "RPBE": -0.16, "rev-vdW-DF2": 0.84}, {"member": "17.8 per nm², or 2 for each (1×1) cell of the unreconstructed face", "note": "Bonds cut: 2 Al–Cl. It had 3 of its 3 ligands already. Its own record lists a doubt.", "r²SCAN+rVV10": 1.23, "RPBE": -0.17, "rev-vdW-DF2": 1.05}], "agreement": {"margin": 0.03, "all methods": {"on_each_member's_sign": {"agree": 3, "disagree": 2}, "on_each_pair's_order": {"agree": 8, "disagree": 1, "too_close_to_tell": 1}}, "RPBE against r²SCAN+rVV10": {"on_each_member's_sign": {"agree": 3, "disagree": 2}, "on_each_pair's_order": {"agree": 8, "disagree": 1, "too_close_to_tell": 1}, "mean_difference": -1.2, "mean_absolute_difference_as_percent_of_the_mean_size": 85.7, "mean_absolute_difference_in_changes_between_members_as_percent_of_their_mean_size": 39.0}, "rev-vdW-DF2 against r²SCAN+rVV10": {"on_each_member's_sign": {"agree": 5, "disagree": 0}, "on_each_pair's_order": {"agree": 9, "disagree": 0, "too_close_to_tell": 1}, "mean_difference": -0.192, "mean_absolute_difference_as_percent_of_the_mean_size": 13.7, "mean_absolute_difference_in_changes_between_members_as_percent_of_their_mean_size": 25.2}}}, {"quantity": "the energy to take off AlCl₂(g), in eV", "methods_and_checks": ["r²SCAN+rVV10. Each value is one local removal from the lowest structure that a search found, with ligands from within 5 Å. What stays behind was only relaxed, so a value is an upper bound, and can jump by several eV between members with the atom that was within reach and how well its hole heals. All the methods share those structures, so their agreement doesn't make such a jump a trend in etching. None has been checked against a measurement. RPBE and rev-vdW-DF2 are single points on the r²SCAN+rVV10 structures and lattice, and of those only rev-vdW-DF2 has dispersion. The cell keeps the untreated lattice, so a modified layer can be strained. Energies have no zero-point, thermal or spin–orbit terms, and none is a barrier."], "members": [{"member": "8.9 per nm², or 1 for each (1×1) cell of the unreconstructed face", "note": "Bonds cut: 1 Al–Al and 2 Al–Cl. It had 2 of its 2 ligands already.", "r²SCAN+rVV10": 2.56, "RPBE": 1.52, "rev-vdW-DF2": 2.37}, {"member": "13.3 per nm², or 3/2 for each (1×1) cell of the unreconstructed face", "note": "Bonds cut: 2 Al–Cl. It had 2 of its 2 ligands already.", "r²SCAN+rVV10": 2.7, "RPBE": 2.08, "rev-vdW-DF2": 2.52}, {"member": "17.8 per nm², or 2 for each (1×1) cell of the unreconstructed face", "note": "Bonds cut: 2 Al–Cl. It had 2 of its 2 ligands already.", "r²SCAN+rVV10": 2.59, "RPBE": 1.62, "rev-vdW-DF2": 2.46}], "agreement": {"margin": 0.03, "all methods": {"on_each_member's_sign": {"agree": 3, "disagree": 0}, "on_each_pair's_order": {"agree": 2, "disagree": 0, "too_close_to_tell": 1}}, "RPBE against r²SCAN+rVV10": {"on_each_member's_sign": {"agree": 3, "disagree": 0}, "on_each_pair's_order": {"agree": 2, "disagree": 0, "too_close_to_tell": 1}, "mean_difference": -0.877, "mean_absolute_difference_as_percent_of_the_mean_size": 33.5, "mean_absolute_difference_in_changes_between_members_as_percent_of_their_mean_size": 300.0}, "rev-vdW-DF2 against r²SCAN+rVV10": {"on_each_member's_sign": {"agree": 3, "disagree": 0}, "on_each_pair's_order": {"agree": 2, "disagree": 0, "too_close_to_tell": 1}, "mean_difference": -0.167, "mean_absolute_difference_as_percent_of_the_mean_size": 6.4, "mean_absolute_difference_in_changes_between_members_as_percent_of_their_mean_size": 42.9}}}]}